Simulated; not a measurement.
{"formula": "HfTiInC", "space_group": "P-3m1", "property": "optical response and colour of a metal", "method": {"name": "r²SCAN", "program": "dft", "known_error": "In our tests on 21 metals, its reflectance near 633 nm missed the measured one by 4 percentage points in the median, but by 19 to 28 in copper, TiN and AuAl₂, and in an earlier test by 38 in VN."}, "notes": ["The spectrum is that of independent particles, without local fields or spin–orbit coupling. The free electrons' damping isn't calculated, but taken as 0.1 eV. The transitions between bands are smeared by 0.1 eV, and their lifetimes, which would smooth peaks and dips, are left out.", "A reflectance is a flat surface's at normal incidence, and the colour is that of its mirror reflection in daylight. They and ε are means over polarisations. The film is free-standing and has that mean ε, and the sunlight is AM1.5G. The sphere is far smaller than the wavelength, and a value for a range is a mean over photon energy.", "The lowest plasmon is taken as the first energy at which ε₁ rises through zero with an ε₂ under 2, or under 5 if that zero is sharp. The strongest peak of energy loss can lie far higher. Over 8 eV ε₁ often grazes zero, so the plasmon can be many eV wide, and another zero could have counted. Its energy hasn't been tested against measurement."], "structure": {"cell": {"a": 3.231, "c": 14.463}, "sites": [["Hf", "2d", "1/3", "2/3", 0.0858], ["Ti", "2d", "1/3", "2/3", 0.4251], ["In", "2d", "1/3", "2/3", 0.7398], ["C", "1a", 0, 0, 0], ["C", "1b", 0, 0, 0.5]], "relaxed_in": "r²SCAN", "starting_structure": "a calculated one from the Open Quantum Materials Database"}, "values": {"unscreened_plasma_energy_of_free_electrons_eV": 3.84, "least_unscreened_plasma_energy_over_polarisations_eV": 1.78, "polarisation_of_plasmon_and_onset": "across c", "lowest_plasmon_eV": 15.03, "interband_onset_eV": null, "reflectance_percent": {"450 nm": 46, "550 nm": 52, "633 nm": 51, "650 nm": 51}, "permittivity_at_633_nm": {"ε1": 5.6, "ε2": 20}, "interband_ε2": {"0.5 eV": 22, "0.75 eV": 29, "1 eV": 26, "1.25 eV": 18, "1.5 eV": 21, "2 eV": 20, "3 eV": 13, "5 eV": 11}, "colour_CIELAB": {"L*": 77, "a*": -2, "b*": 5, "C*": 6}, "sunlight_absorbed_by_an_opaque_piece_percent": 48, "daylight_through_a_10_nm_film_percent": 23, "width_of_hyperbolic_range_eV": 0.0, "absorption_of_a_small_sphere_in_water_um2_per_um3": {"400 to 700 nm": 15, "700 to 1350 nm": 5.2}, "mean_interband_ε2_from_800_to_2500_nm": 23}, "ground_state": {"method": "r²SCAN", "program": "dft", "energy_above_hull_meV_per_atom": 24, "magnetic_order": "none"}, "notes_on_the_results": {"notes": ["The free electrons' plasma energy is 3.84 eV (4.5 across c and 1.8 along c). The plasmon is given for light polarised across c, where the crystal conducts best. That polarisation's ε₁ first rises through zero at 1.27 eV, but with an ε₂ of 20 that is too damped to count as a plasmon. The lowest zero that is sharp, or has little loss, is the plasmon at 15.03 eV.", "Up to 8 eV, the mean ε₂ of the transitions between bands has local peaks of 30 at 0.8 eV and 13 at 4.6 eV. For light polarised across c, the ε₂ of the transitions between bands is already over 1 at 0.3 eV, the lowest energy that is looked at, so no onset is given. A clear window, in which it stays under 1 just above the plasmon, is looked for only where the plasmon lies under 5 eV.", "At 633 nm, depending on the polarisation, it reflects 53% across c and 48% along c, a contrast of 5 points.", "The absorption of a small sphere of it in water has no strong, clear peak between 0.5 and 5 eV, but rises to 43 μm² per μm³ by 5 eV. The sphere's plasmon needs ε₁ near −3.5 and a small ε₂.", "From 0.34 eV to 1.27 eV, ε₁ is negative for one polarisation and positive for another, and that is the widest of several such stretches. But to count as hyperbolic it has to be larger in size than ε₂ in both, and no such range is 0.05 eV wide. Within that stretch it comes nearest at 0.57 eV, where ε is −23 + 36i across c and 15 + 23i along c."]}, "run_times": {"this_property": ["r²SCAN single point with independent-particle optics (8 atoms, 507 k-points, 117 bands, k·p interpolation between the k-points): 43 s on 4 vCPUs (AMD EPYC)."]}}